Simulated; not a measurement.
{"material": "HfRh on AlN(000-1)", "family": "contacts to nitride semiconductors", "design": {"semiconductor": "AlN", "face": "(000-1)", "contact": "HfRh"}, "name": "HfRh on AlN(000-1)", "semiconductor": "AlN", "semiconductor_face": "(000-1)", "contact": "HfRh", "contact_structure": "relaxed from COD 1522742", "contact_space_group": "Pm-3m", "spin": "none, so any magnetic order is left out", "terminating_element": null, "segregated_element": null, "method": "Periodic cells of alternating semiconductor and contact, each with two interfaces and its own orientation of the contact, which takes the strain. The learned potential PET-MAD chose each cell's endings and arrangement. Our DFT code then relaxed all but the semiconductor's middle in r²SCAN (PAW, 480 eV). A barrier joins r²SCAN's Fermi level to the bulk's HSE06 band edges through the electrostatic potential in that middle, with spin–orbit coupling in the valence edge. It is the named face's, and the interface energy is the mean of that face's and the opposite one's. The interface energy is against the bulk semiconductor and the strained contact, whose strain energy is the learned potential's, at the chemical potentials given, which are in the middle of any range that is left free, and against the pure element for any added atoms. That with no reservoir has each cell at the potentials that favour it least, of those that the two crystals allow. A relaxation has settled once its forces are under 0.12 eV/Å and the next step promises under 0.03 eV, or once they are under 0.35 eV/Å and two steps have gained under 0.03 eV.", "check_against_measurements": {"summary": "This method failed its comparison with measurements on such contacts. Against published electron barriers of 13 contacts on GaN and AlN, it was 1.16 eV off (root mean square), though studies of n-type and p-type layers differ by more than that among themselves. Within one study, the difference between two contacts was 1.00 eV off, which is worse than the 0.42 eV of predicting none. AlGaN₂, BN, most compounds and interface energies are unchecked. That comparison came before the search was made to favour stoichiometric faces, and a rerun of most of its cases was still worse than predicting none. The calculated gaps of GaN and AlN are 3.15 and 5.61 eV, against a measured 3.43 (Liu et al., MRS Proceedings) and 6.02 (Physical Review B 82, 075208, 2010). So these values are this method's, and aren't known to be a real contact's.", "properties": {}}, "notes": ["on this polar face the barrier is rough, as the potential's slope in the semiconductor's middle is followed in a straight line to the face", "every interface is clean and at 0 K; the search lets the outer 3 to 4 Å of each crystal mix, which for a reactive metal can take up most or all of the contact, as that may be only 11 Å thick", "the search is short and can miss the lowest arrangement, and the barriers have no image lowering or band bending", "the k-mesh is shifted to leave out the zone's centre, so states at a band's very edge aren't sampled; a negative barrier means that the Fermi level lies in the band, and its size is rough", "VASP supplied the band edges' small steps from the k-mesh to the true extrema, and the spin–orbit shift", "in choosing the cells, any more or less N than a stoichiometric face has was priced at whichever end of the semiconductor's range of chemical potentials favours it least", "the search could add or remove outer atoms, so the element that meets the contact needn't be the one that usually ends this face"], "caution": "Some of these results are doubtful; see the notes after them.", "electron_barrier_eV": 2.39, "hole_barrier_eV": 3.21, "hse06_band_gap_eV": 5.61, "interface_energy_J_per_m2": 1.66, "interface_energy_with_no_reservoir_J_per_m2": 1.92, "values_are": "means over the cells", "cells_without_a_result": 0, "barrier_standard_error_eV": 0.16, "barrier_standard_error_is": "from the 0.27 eV by which such a contact's cells usually scatter", "chemical_potentials_against_the_elements_eV": {"Al": -1.63, "N": -1.63, "Hf": -0.87, "Rh": -0.87}, "cells": [{"contact_face": "(110)", "contact_strains_percent": [4.4, -6.5], "area_angstrom2": 58.5, "formula": "Al63Hf23N63Rh25", "electron_barrier_eV": 2.12, "hole_barrier_eV": 3.49, "interface_energy_J_per_m2": 1.43, "rough_electron_barrier_at_the_opposite_face_eV": 2.77, "k_mesh": [6, 4, 1], "largest_force_eV_per_angstrom": 0.042, "relaxation_settled": true, "thickest_mixed_layer_angstrom": 0.0, "contact_atoms": 48, "contact_atoms_over_3.6_angstrom_from_the_semiconductors": 32, "structure_from_the_learned_potential": {"lattice_angstrom": [[4.659, 2.69, 0.0], [-7.765, 8.069, 0.0], [3.469, -0.654, 36.827]], "species": ["Rh", "Hf", "Rh", "Rh", "Rh", "Hf", "Hf", "Hf", "Rh", "Rh", "Rh", "Hf", "Hf", "Hf", "Rh", "Rh", "Al", "Al", "Al", "Al", "Al", "Al", "Al", "N", "N", "N", "N", "N", "N", "N", "Al", "Al", "Al", "Al", "Al", "Al", "Al", "N", "N", "N", "N", "N", "N", "N", "Al", "Al", "Al", "Al", "Al", "Al", "Al", "N", "N", "N", "N", "N", "N", "N", "Al", "Al", "Al", "Al", "Al", "Al", "Al", "N", "N", "N", "N", "N", "N", "N", "Al", "Al", "Al", "Al", "Al", "Al", "Al", "N", "N", "N", "N", "N", "N", "N", "Al", "Al", "Al", "Al", "Al", "Al", "Al", "N", "N", "N", "N", "N", "N", "N", "Al", "Al", "Al", "Al", "Al", "Al", "Al", "N", "N", "N", "N", "N", "N", "N", "Al", "Al", "Al", "Al", "Al", "Al", "Al", "N", "N", "N", "N", "N", "N", "N", "Al", "Al", "Al", "Al", "Al", "Al", "Al", "N", "N", "N", "N", "N", "N", "N", "Hf", "Hf", "Hf", "Hf", "Rh", "Rh", "Rh", "Rh", "Rh", "Hf", "Rh", "Hf", "Hf", "Rh", "Rh", "Hf", "Rh", "Rh", "Rh", "Rh", "Hf", "Hf", "Hf", "Hf", "Rh", "Rh", "Rh", "Rh", "Hf", "Hf", "Hf", "Hf"], "cartesian_positions_angstrom": [[-2.696, 8.892, -15.375], [1.06, 4.956, -15.214], [1.469, 2.306, -15.132], [0.453, 7.643, -15.236], [-1.273, 3.571, -15.218], [-1.899, 6.305, -14.724], [3.987, 3.33, -14.865], [-5.147, 7.842, -14.626], [2.936, 1.842, -12.697], [2.42, 4.487, -12.892], [0.604, 0.779, -12.662], [-3.587, 4.166, -12.79], [-2.592, 8.776, -12.762], [-0.139, 3.494, -12.772], [-4.591, 6.718, -12.403], [-1.62, 6.241, -12.158], [1.621, 2.618, -10.398], [-4.668, 8.094, -10.301], [4.624, 2.7, -10.32], [-1.654, 2.602, -10.372], [-0.042, 5.396, -10.281], [-1.455, 8.062, -10.13], [-3.085, 5.483, -10.149], [-0.021, 3.537, -9.887], [-3.065, 8.96, -9.705], [-3.132, 3.619, -9.735], [-6.224, 8.952, -9.666], [3.076, 3.564, -9.653], [-4.63, 6.32, -9.551], [-1.517, 6.284, -9.535], [-0.001, 3.562, -7.832], [-3.104, 8.974, -7.753], [-3.11, 3.586, -7.768], [1.546, 0.898, -7.76], [3.096, 3.576, -7.761], [-4.654, 6.301, -7.661], [-1.542, 6.273, -7.651], [-1.551, 2.695, -7.224], [-3.11, 10.759, -7.18], [1.533, 2.693, -7.201], [0.021, 5.344, -7.202], [-4.656, 8.098, -7.155], [-1.557, 8.08, -7.145], [-3.106, 5.363, -7.152], [-4.659, 8.086, -5.251], [-3.105, 5.368, -5.245], [-1.558, 8.077, -5.24], [-1.548, 2.69, -5.287], [0.013, 5.36, -5.27], [-0.002, 0.003, -5.269], [1.545, 2.692, -5.28], [1.547, 0.903, -4.687], [-4.655, 6.282, -4.686], [-3.106, 8.973, -4.676], [-3.103, 3.575, -4.69], [-1.543, 6.27, -4.697], [3.1, 3.589, -4.701], [-0.005, 3.578, -4.688], [1.553, 0.897, -2.781], [-4.659, 6.276, -2.781], [-3.106, 8.966, -2.781], [-3.106, 3.586, -2.781], [-1.553, 6.276, -2.781], [3.106, 3.586, -2.781], [0.0, 3.586, -2.781], [-4.659, 8.069, -2.193], [-3.106, 5.38, -2.193], [-1.553, 8.069, -2.193], [-1.553, 2.69, -2.193], [0.0, 5.38, -2.193], [0.0, 0.0, -2.193], [1.553, 2.69, -2.193], [-4.659, 8.069, -0.294], [-3.106, 5.38, -0.294], [-1.553, 8.069, -0.294], [-1.553, 2.69, -0.294], [0.0, 5.38, -0.294], [0.0, 0.0, -0.294], [1.553, 2.69, -0.294], [1.553, 0.897, 0.294], [-4.659, 6.276, 0.294], [-3.106, 8.966, 0.294], [-3.106, 3.586, 0.294], [-1.553, 6.276, 0.294], [3.106, 3.586, 0.294], [0.0, 3.586, 0.294], [1.553, 0.897, 2.193], [-4.659, 6.276, 2.193], [-3.106, 8.966, 2.193], [-3.106, 3.586, 2.193], [-1.553, 6.276, 2.193], [3.106, 3.586, 2.193], [0.0, 3.586, 2.193], [-4.659, 8.069, 2.781], [-3.106, 5.38, 2.781], [-1.553, 8.069, 2.781], [-1.553, 2.69, 2.781], [0.0, 5.38, 2.781], [0.0, 0.0, 2.781], [1.553, 2.69, 2.781], [-4.662, 8.071, 4.669], [-3.101, 5.374, 4.673], [-1.552, 8.061, 4.666], [-1.552, 2.692, 4.68], [0.0, 5.38, 4.678], [0.002, 0.004, 4.662], [1.554, 2.696, 4.666], [1.547, 0.907, 5.28], [-4.659, 6.271, 5.262], [-3.103, 8.97, 5.26], [-3.109, 3.583, 5.297], [-1.554, 6.272, 5.301], [3.108, 3.582, 5.287], [0.006, 3.586, 5.292], [-3.093, 8.976, 7.127], [-4.661, 6.258, 7.131], [1.54, 0.92, 7.157], [3.116, 3.582, 7.168], [0.017, 3.589, 7.176], [-3.12, 3.583, 7.188], [-1.562, 6.267, 7.198], [-4.662, 8.072, 7.694], [-1.542, 2.687, 7.766], [-1.56, 8.085, 7.778], [-3.129, 5.378, 7.803], [-7.753, 8.062, 7.797], [-0.01, 5.36, 7.828], [1.575, 2.701, 7.84], [-4.664, 8.054, 9.513], [-1.536, 2.698, 9.616], [-1.582, 8.131, 9.656], [-3.072, 10.686, 9.682], [-3.164, 5.393, 9.697], [-0.027, 5.338, 9.725], [1.666, 2.723, 9.743], [-3.096, 3.555, 10.233], [-1.587, 6.32, 10.221], [-4.696, 6.339, 10.309], [-6.182, 8.956, 10.327], [-3.194, 8.915, 10.318], [3.233, 3.64, 10.357], [0.012, 3.506, 10.376], [0.054, 1.71, 12.003], [-4.849, 8.318, 12.172], [-1.714, 6.673, 12.253], [-3.014, 3.316, 12.304], [-4.277, 5.704, 12.625], [-0.446, 4.323, 12.624], [2.432, 3.144, 12.645], [-2.534, 9.535, 12.648], [1.476, 0.956, 14.466], [3.823, 2.308, 14.673], [0.056, 6.326, 14.753], [-5.721, 6.182, 14.72], [0.897, 3.696, 14.725], [-3.49, 7.63, 14.804], [-1.42, 2.404, 14.771], [-2.342, 5.084, 14.739], [2.282, 2.981, 17.085], [-2.582, 9.592, 17.137], [-0.6, 4.335, 17.05], [-4.186, 5.672, 17.107], [-0.051, 1.624, 17.043], [-4.924, 8.267, 17.032], [1.621, 5.843, 17.066], [-1.756, 6.884, 17.079], [1.31, 0.839, 19.386], [-3.517, 7.643, 19.359], [-1.549, 2.35, 19.292], [0.101, 6.307, 19.317], [3.655, 2.178, 19.404], [-5.736, 6.106, 19.486], [0.772, 3.736, 19.41], [-2.289, 5.122, 19.509]]}, "structure_relaxed_in_r2scan": {"lattice_angstrom": [[4.659, 2.69, 0.0], [-7.765, 8.069, 0.0], [3.434, -0.591, 36.804]], "species": ["Rh", "Hf", "Rh", "Rh", "Rh", "Hf", "Hf", "Hf", "Rh", "Rh", "Rh", "Hf", "Hf", "Hf", "Rh", "Rh", "Al", "Al", "Al", "Al", "Al", "Al", "Al", "N", "N", "N", "N", "N", "N", "N", "Al", "Al", "Al", "Al", "Al", "Al", "Al", "N", "N", "N", "N", "N", "N", "N", "Al", "Al", "Al", "Al", "Al", "Al", "Al", "N", "N", "N", "N", "N", "N", "N", "Al", "Al", "Al", "Al", "Al", "Al", "Al", "N", "N", "N", "N", "N", "N", "N", "Al", "Al", "Al", "Al", "Al", "Al", "Al", "N", "N", "N", "N", "N", "N", "N", "Al", "Al", "Al", "Al", "Al", "Al", "Al", "N", "N", "N", "N", "N", "N", "N", "Al", "Al", "Al", "Al", "Al", "Al", "Al", "N", "N", "N", "N", "N", "N", "N", "Al", "Al", "Al", "Al", "Al", "Al", "Al", "N", "N", "N", "N", "N", "N", "N", "Al", "Al", "Al", "Al", "Al", "Al", "Al", "N", "N", "N", "N", "N", "N", "N", "Hf", "Hf", "Hf", "Hf", "Rh", "Rh", "Rh", "Rh", "Rh", "Hf", "Rh", "Hf", "Hf", "Rh", "Rh", "Hf", "Rh", "Rh", "Rh", "Rh", "Hf", "Hf", "Hf", "Hf", "Rh", "Rh", "Rh", "Rh", "Hf", "Hf", "Hf", "Hf"], "cartesian_positions_angstrom": [[-2.616, 8.821, -15.441], [1.175, 4.905, -15.23], [1.505, 2.237, -15.18], [0.599, 7.553, -15.291], [-1.184, 3.593, -15.255], [-1.816, 6.296, -14.671], [4.046, 3.187, -14.832], [-5.083, 7.764, -14.638], [2.913, 1.804, -12.654], [2.444, 4.43, -12.902], [0.618, 0.752, -12.656], [-3.51, 4.141, -12.802], [-2.623, 8.768, -12.777], [-0.093, 3.433, -12.816], [-4.599, 6.706, -12.404], [-1.586, 6.274, -12.154], [1.627, 2.622, -10.385], [-4.678, 8.098, -10.327], [4.623, 2.699, -10.331], [-1.655, 2.604, -10.39], [-0.043, 5.39, -10.302], [-1.459, 8.081, -10.176], [-3.097, 5.486, -10.177], [-0.02, 3.538, -9.867], [-3.076, 8.962, -9.692], [-3.136, 3.619, -9.737], [-6.227, 8.956, -9.646], [3.079, 3.572, -9.639], [-4.632, 6.323, -9.547], [-1.524, 6.287, -9.55], [-0.002, 3.563, -7.856], [-3.106, 8.973, -7.776], [-3.111, 3.591, -7.796], [1.545, 0.897, -7.769], [3.095, 3.578, -7.77], [-4.656, 6.302, -7.688], [-1.545, 6.279, -7.688], [-1.553, 2.701, -7.214], [-3.112, 10.759, -7.166], [1.531, 2.695, -7.187], [0.018, 5.35, -7.199], [-4.656, 8.097, -7.143], [-1.558, 8.079, -7.139], [-3.105, 5.367, -7.148], [-4.66, 8.086, -5.257], [-3.106, 5.37, -5.256], [-1.558, 8.077, -5.251], [-1.551, 2.694, -5.296], [0.01, 5.364, -5.284], [-0.004, 0.003, -5.274], [1.542, 2.694, -5.286], [1.547, 0.904, -4.676], [-4.656, 6.282, -4.676], [-3.106, 8.973, -4.665], [-3.105, 3.578, -4.682], [-1.545, 6.271, -4.686], [3.099, 3.591, -4.69], [-0.006, 3.583, -4.68], [1.553, 0.897, -2.781], [-4.659, 6.276, -2.781], [-3.106, 8.966, -2.781], [-3.106, 3.586, -2.781], [-1.553, 6.276, -2.781], [3.106, 3.586, -2.781], [0.0, 3.586, -2.781], [-4.659, 8.069, -2.193], [-3.106, 5.38, -2.193], [-1.553, 8.069, -2.193], [-1.553, 2.69, -2.193], [0.0, 5.38, -2.193], [0.0, 0.0, -2.193], [1.553, 2.69, -2.193], [-4.659, 8.069, -0.294], [-3.106, 5.38, -0.294], [-1.553, 8.069, -0.294], [-1.553, 2.69, -0.294], [0.0, 5.38, -0.294], [0.0, 0.0, -0.294], [1.553, 2.69, -0.294], [1.553, 0.897, 0.294], [-4.659, 6.276, 0.294], [-3.106, 8.966, 0.294], [-3.106, 3.586, 0.294], [-1.553, 6.276, 0.294], [3.106, 3.586, 0.294], [0.0, 3.586, 0.294], [1.553, 0.897, 2.193], [-4.659, 6.276, 2.193], [-3.106, 8.966, 2.193], [-3.106, 3.586, 2.193], [-1.553, 6.276, 2.193], [3.106, 3.586, 2.193], [0.0, 3.586, 2.193], [-4.659, 8.069, 2.781], [-3.106, 5.38, 2.781], [-1.553, 8.069, 2.781], [-1.553, 2.69, 2.781], [0.0, 5.38, 2.781], [0.0, 0.0, 2.781], [1.553, 2.69, 2.781], [-4.662, 8.07, 4.678], [-3.102, 5.374, 4.681], [-1.552, 8.06, 4.675], [-1.554, 2.692, 4.69], [-0.001, 5.38, 4.686], [-0.001, 0.004, 4.67], [1.552, 2.697, 4.673], [1.546, 0.908, 5.262], [-4.658, 6.269, 5.253], [-3.102, 8.97, 5.249], [-3.11, 3.584, 5.289], [-1.554, 6.271, 5.29], [3.106, 3.584, 5.276], [0.005, 3.587, 5.285], [-3.094, 8.975, 7.134], [-4.66, 6.254, 7.14], [1.539, 0.921, 7.153], [3.113, 3.583, 7.175], [0.015, 3.59, 7.189], [-3.12, 3.584, 7.199], [-1.56, 6.266, 7.204], [-4.666, 8.07, 7.66], [-1.545, 2.688, 7.746], [-1.56, 8.08, 7.748], [-3.122, 5.377, 7.787], [-7.752, 8.067, 7.759], [-0.01, 5.365, 7.813], [1.571, 2.698, 7.812], [-4.662, 8.054, 9.493], [-1.534, 2.692, 9.619], [-1.586, 8.136, 9.654], [-3.08, 10.693, 9.668], [-3.164, 5.394, 9.713], [-0.031, 5.334, 9.743], [1.652, 2.716, 9.746], [-3.094, 3.552, 10.224], [-1.587, 6.328, 10.222], [-4.696, 6.339, 10.254], [-6.182, 8.948, 10.294], [-3.195, 8.928, 10.236], [3.221, 3.631, 10.301], [0.007, 3.512, 10.329], [0.015, 1.679, 12.022], [-4.867, 8.328, 12.161], [-1.706, 6.697, 12.266], [-3.032, 3.307, 12.307], [-4.252, 5.727, 12.596], [-0.475, 4.286, 12.595], [2.391, 3.167, 12.635], [-2.524, 9.469, 12.639], [1.451, 0.944, 14.467], [3.802, 2.289, 14.632], [0.089, 6.286, 14.743], [-5.703, 6.174, 14.703], [0.871, 3.666, 14.7], [-3.477, 7.652, 14.782], [-1.46, 2.366, 14.739], [-2.338, 5.083, 14.744], [2.29, 2.944, 17.042], [-2.552, 9.655, 17.045], [-0.596, 4.289, 17.0], [-4.19, 5.702, 17.062], [-0.057, 1.623, 17.013], [-4.888, 8.285, 17.007], [1.616, 5.838, 17.026], [-1.752, 6.903, 17.067], [1.344, 0.898, 19.303], [-3.475, 7.665, 19.272], [-1.494, 2.338, 19.233], [0.068, 6.315, 19.223], [3.685, 2.191, 19.385], [-5.717, 6.146, 19.468], [0.814, 3.771, 19.354], [-2.263, 5.068, 19.457]]}}, {"contact_face": "(111)", "contact_strains_percent": [1.2, 1.2], "area_angstrom2": 75.2, "formula": "Al81Hf28N81Rh31", "electron_barrier_eV": 2.55, "hole_barrier_eV": 3.06, "interface_energy_J_per_m2": 1.85, "rough_electron_barrier_at_the_opposite_face_eV": 2.28, "k_mesh": [4, 4, 1], "largest_force_eV_per_angstrom": 0.253, "relaxation_settled": false, "thickest_mixed_layer_angstrom": 0.0, "contact_atoms": 59, "contact_atoms_over_3.6_angstrom_from_the_semiconductors": 42, "structure_from_the_learned_potential": {"lattice_angstrom": [[9.318, 0.0, 0.0], [4.659, 8.069, 0.0], [0.6, -2.356, 36.877]], "species": ["Hf", "Hf", "Hf", "Hf", "Rh", "Rh", "Rh", "Rh", "Hf", "Hf", "Hf", "Hf", "Rh", "Rh", "Rh", "Rh", "Rh", "Rh", "Al", "Al", "Al", "Al", "Al", "Al", "Al", "Al", "Al", "N", "N", "N", "N", "N", "N", "N", "N", "N", "Al", "Al", "Al", "Al", "Al", "Al", "Al", "Al", "Al", "N", "N", "N", "N", "N", "N", "N", "N", "N", "Al", "Al", "Al", "Al", "Al", "Al", "Al", "Al", "Al", "N", "N", "N", "N", "N", "N", "N", "N", "N", "Al", "Al", "Al", "Al", "Al", "Al", "Al", "Al", "Al", "N", "N", "N", "N", "N", "N", "N", "N", "N", "Al", "Al", "Al", "Al", "Al", "Al", "Al", "Al", "Al", "N", "N", "N", "N", "N", "N", "N", "N", "N", "Al", "Al", "Al", "Al", "Al", "Al", "Al", "Al", "Al", "N", "N", "N", "N", "N", "N", "N", "N", "N", "Al", "Al", "Al", "Al", "Al", "Al", "Al", "Al", "Al", "N", "N", "N", "N", "N", "N", "N", "N", "N", "Al", "Al", "Al", "Al", "Al", "Al", "Al", "Al", "Al", "N", "N", "N", "N", "N", "N", "N", "N", "N", "Al", "Al", "Al", "Al", "Al", "Al", "Al", "Al", "Al", "N", "N", "N", "N", "N", "N", "N", "N", "N", "Hf", "Rh", "Hf", "Hf", "Hf", "Rh", "Rh", "Rh", "Rh", "Hf", "Hf", "Hf", "Hf", "Rh", "Rh", "Rh", "Rh", "Hf", "Hf", "Hf", "Hf", "Rh", "Rh", "Rh", "Rh", "Hf", "Hf", "Hf", "Hf", "Rh", "Rh", "Rh", "Rh", "Hf", "Hf", "Hf", "Hf", "Rh", "Rh", "Rh", "Rh"], "cartesian_positions_angstrom": [[11.681, 5.814, -15.197], [4.666, 1.837, -15.203], [6.963, 5.818, -15.204], [9.326, 1.798, -14.613], [9.319, 4.704, -14.414], [6.808, 0.35, -14.411], [2.521, 0.353, -14.41], [4.667, 4.49, -14.429], [9.321, 7.179, -13.275], [6.821, 3.249, -13.119], [2.514, 3.247, -13.114], [4.662, 6.977, -13.121], [11.509, 5.928, -12.607], [4.674, 1.629, -12.612], [7.133, 5.925, -12.61], [1.49, 0.938, -12.056], [7.834, 0.937, -12.055], [9.324, 3.517, -12.059], [7.799, 8.05, -10.332], [9.319, 5.416, -10.33], [10.841, 8.05, -10.332], [12.405, 5.389, -10.309], [4.659, 2.666, -10.309], [6.233, 5.39, -10.308], [7.753, 2.697, -10.161], [4.661, 8.055, -10.16], [1.566, 2.696, -10.157], [4.66, 6.254, -9.684], [3.125, 3.596, -9.683], [6.194, 3.597, -9.684], [1.581, 0.88, -9.658], [7.74, 0.881, -9.658], [9.318, 3.616, -9.659], [10.855, 6.286, -9.655], [7.784, 6.286, -9.655], [4.66, 0.875, -9.656], [4.659, 6.259, -7.75], [6.197, 3.595, -7.75], [3.121, 3.595, -7.75], [10.865, 6.28, -7.742], [7.771, 6.28, -7.741], [4.66, 0.889, -7.742], [7.749, 0.888, -7.716], [9.318, 3.605, -7.715], [1.57, 0.887, -7.716], [4.659, 8.064, -7.2], [7.761, 2.692, -7.2], [1.558, 2.691, -7.201], [6.214, 5.38, -7.182], [12.422, 5.38, -7.181], [4.659, 2.687, -7.181], [9.318, 5.384, -7.164], [6.208, -0.003, -7.164], [3.111, -0.003, -7.164], [0.001, -0.004, -5.264], [10.875, 2.691, -5.264], [12.424, 5.38, -5.263], [7.769, 8.067, -5.253], [4.66, 2.688, -5.264], [6.213, 5.38, -5.264], [10.869, 8.068, -5.253], [7.762, 2.691, -5.264], [9.319, 5.383, -5.253], [7.767, 0.897, -4.696], [9.318, 3.583, -4.696], [10.872, 6.275, -4.685], [1.551, 0.897, -4.696], [3.106, 3.586, -4.693], [4.659, 6.276, -4.692], [4.659, 0.897, -4.685], [6.212, 3.586, -4.692], [7.764, 6.274, -4.685], [7.765, 0.897, -2.781], [9.318, 3.586, -2.781], [10.871, 6.276, -2.781], [1.553, 0.897, -2.781], [3.106, 3.586, -2.781], [4.659, 6.276, -2.781], [4.659, 0.897, -2.781], [6.212, 3.586, -2.781], [7.765, 6.276, -2.781], [0.0, 0.0, -2.193], [10.871, 2.69, -2.193], [12.424, 5.38, -2.193], [7.765, 8.069, -2.193], [4.659, 2.69, -2.193], [6.212, 5.38, -2.193], [10.871, 8.069, -2.193], [7.765, 2.69, -2.193], [9.318, 5.38, -2.193], [0.0, 0.0, -0.294], [10.871, 2.69, -0.294], [12.424, 5.38, -0.294], [7.765, 8.069, -0.294], [4.659, 2.69, -0.294], [6.212, 5.38, -0.294], [10.871, 8.069, -0.294], [7.765, 2.69, -0.294], [9.318, 5.38, -0.294], [7.765, 0.897, 0.294], [9.318, 3.586, 0.294], [10.871, 6.276, 0.294], [1.553, 0.897, 0.294], [3.106, 3.586, 0.294], [4.659, 6.276, 0.294], [4.659, 0.897, 0.294], [6.212, 3.586, 0.294], [7.765, 6.276, 0.294], [7.765, 0.897, 2.193], [9.318, 3.586, 2.193], [10.871, 6.276, 2.193], [1.553, 0.897, 2.193], [3.106, 3.586, 2.193], [4.659, 6.276, 2.193], [4.659, 0.897, 2.193], [6.212, 3.586, 2.193], [7.765, 6.276, 2.193], [0.0, 0.0, 2.781], [10.871, 2.69, 2.781], [12.424, 5.38, 2.781], [7.765, 8.069, 2.781], [4.659, 2.69, 2.781], [6.212, 5.38, 2.781], [10.871, 8.069, 2.781], [7.765, 2.69, 2.781], [9.318, 5.38, 2.781], [-0.009, 0.01, 4.676], [10.869, 2.688, 4.668], [12.425, 5.383, 4.669], [7.762, 8.074, 4.674], [4.663, 2.688, 4.669], [6.207, 5.376, 4.67], [10.884, 8.077, 4.671], [7.769, 2.677, 4.676], [9.321, 5.374, 4.674], [7.767, 0.897, 5.352], [9.316, 3.568, 5.289], [10.876, 6.288, 5.266], [1.537, 0.903, 5.288], [3.104, 3.585, 5.279], [4.653, 6.291, 5.276], [4.672, 0.895, 5.267], [6.222, 3.573, 5.277], [7.761, 6.273, 5.238], [7.753, 6.269, 7.103], [4.68, 0.892, 7.141], [10.877, 6.298, 7.141], [3.105, 3.586, 7.159], [4.649, 6.303, 7.157], [6.23, 3.565, 7.158], [1.528, 0.912, 7.175], [9.318, 3.556, 7.176], [7.77, 0.9, 7.282], [3.101, 0.011, 7.655], [9.325, 5.369, 7.657], [6.189, 5.366, 7.685], [12.42, 5.389, 7.75], [4.665, 2.682, 7.751], [1.566, 2.697, 7.841], [10.859, 8.063, 7.872], [4.677, 8.065, 7.915], [7.77, 2.707, 7.916], [7.746, 8.033, 9.482], [9.277, 5.38, 9.483], [6.21, 5.379, 9.528], [12.396, 5.406, 9.603], [4.666, 2.654, 9.606], [1.598, 2.715, 9.744], [10.803, 8.03, 9.797], [4.716, 8.042, 9.863], [7.77, 2.751, 9.865], [7.727, 6.254, 9.949], [10.825, 6.168, 10.288], [4.54, 0.912, 10.29], [4.66, 6.159, 10.345], [6.11, 3.647, 10.347], [3.212, 3.649, 10.346], [1.683, 0.916, 10.38], [9.402, 3.687, 10.381], [7.744, 0.882, 10.439], [4.787, 4.56, 11.806], [8.295, 6.572, 11.941], [10.274, 4.898, 12.026], [3.165, 1.054, 12.03], [7.61, 0.798, 12.555], [2.943, 3.471, 13.536], [7.596, 3.333, 13.563], [5.14, 7.599, 13.623], [10.118, 7.63, 13.584], [7.514, 6.147, 14.183], [9.961, 2.158, 14.231], [5.278, 2.172, 14.291], [12.293, 6.161, 14.296], [5.267, 4.839, 15.301], [2.93, 0.775, 15.323], [9.911, 4.846, 15.243], [7.585, 0.784, 15.414], [2.938, 3.476, 16.153], [5.27, 7.539, 16.194], [7.606, 3.489, 16.121], [9.887, 7.506, 16.137], [5.268, 2.151, 17.055], [7.578, 6.165, 17.04], [9.908, 2.15, 16.97], [12.257, 6.162, 17.016], [9.922, 4.825, 17.986], [7.603, 0.782, 18.083], [5.268, 4.855, 18.047], [2.91, 0.784, 18.059], [2.903, 3.492, 18.861], [5.26, 7.514, 19.196], [7.611, 3.506, 18.861], [9.914, 7.489, 18.864], [7.538, 6.203, 19.899], [5.256, 2.141, 19.807], [12.308, 6.196, 19.903], [9.921, 2.07, 19.898], [9.922, 4.825, 20.706], [7.716, 0.718, 21.011], [5.263, 4.958, 21.006], [2.815, 0.724, 21.007]]}, "structure_relaxed_in_r2scan": {"lattice_angstrom": [[9.318, 0.0, 0.0], [4.659, 8.069, 0.0], [0.949, -2.122, 36.894]], "species": ["Hf", "Hf", "Hf", "Hf", "Rh", "Rh", "Rh", "Rh", "Hf", "Hf", "Hf", "Hf", "Rh", "Rh", "Rh", "Rh", "Rh", "Rh", "Al", "Al", "Al", "Al", "Al", "Al", "Al", "Al", "Al", "N", "N", "N", "N", "N", "N", "N", "N", "N", "Al", "Al", "Al", "Al", "Al", "Al", "Al", "Al", "Al", "N", "N", "N", "N", "N", "N", "N", "N", "N", "Al", "Al", "Al", "Al", "Al", "Al", "Al", "Al", "Al", "N", "N", "N", "N", "N", "N", "N", "N", "N", "Al", "Al", "Al", "Al", "Al", "Al", "Al", "Al", "Al", "N", "N", "N", "N", "N", "N", "N", "N", "N", "Al", "Al", "Al", "Al", "Al", "Al", "Al", "Al", "Al", "N", "N", "N", "N", "N", "N", "N", "N", "N", "Al", "Al", "Al", "Al", "Al", "Al", "Al", "Al", "Al", "N", "N", "N", "N", "N", "N", "N", "N", "N", "Al", "Al", "Al", "Al", "Al", "Al", "Al", "Al", "Al", "N", "N", "N", "N", "N", "N", "N", "N", "N", "Al", "Al", "Al", "Al", "Al", "Al", "Al", "Al", "Al", "N", "N", "N", "N", "N", "N", "N", "N", "N", "Al", "Al", "Al", "Al", "Al", "Al", "Al", "Al", "Al", "N", "N", "N", "N", "N", "N", "N", "N", "N", "Hf", "Rh", "Hf", "Hf", "Hf", "Rh", "Rh", "Rh", "Rh", "Hf", "Hf", "Hf", "Hf", "Rh", "Rh", "Rh", "Rh", "Hf", "Hf", "Hf", "Hf", "Rh", "Rh", "Rh", "Rh", "Hf", "Hf", "Hf", "Hf", "Rh", "Rh", "Rh", "Rh", "Hf", "Hf", "Hf", "Hf", "Rh", "Rh", "Rh", "Rh"], "cartesian_positions_angstrom": [[11.576, 5.82, -15.225], [4.601, 1.799, -15.226], [6.882, 5.839, -15.24], [9.239, 1.819, -14.721], [9.228, 4.709, -14.443], [6.769, 0.341, -14.471], [2.429, 0.377, -14.464], [4.596, 4.499, -14.328], [9.255, 7.191, -13.274], [6.791, 3.277, -13.154], [2.443, 3.212, -13.171], [4.589, 7.018, -13.181], [11.462, 5.867, -12.64], [4.642, 1.673, -12.651], [7.005, 5.957, -12.669], [1.526, 0.902, -12.026], [7.805, 0.959, -12.076], [9.314, 3.53, -12.058], [7.812, 8.042, -10.326], [9.332, 5.429, -10.338], [10.83, 8.046, -10.339], [12.386, 5.401, -10.332], [4.654, 2.65, -10.329], [6.241, 5.4, -10.338], [7.742, 2.702, -10.183], [4.653, 8.044, -10.197], [1.577, 2.701, -10.193], [4.655, 6.247, -9.684], [3.13, 3.603, -9.682], [6.184, 3.602, -9.686], [1.57, 0.883, -9.658], [7.743, 0.886, -9.656], [9.319, 3.608, -9.661], [10.856, 6.292, -9.624], [7.789, 6.28, -9.639], [4.662, 0.874, -9.627], [4.658, 6.259, -7.776], [6.195, 3.596, -7.776], [3.12, 3.596, -7.774], [10.866, 6.28, -7.746], [7.772, 6.278, -7.756], [4.66, 0.89, -7.748], [7.746, 0.886, -7.744], [9.318, 3.607, -7.747], [1.569, 0.885, -7.747], [4.658, 8.066, -7.194], [7.761, 2.693, -7.197], [1.556, 2.69, -7.195], [6.211, 5.38, -7.171], [12.425, 5.379, -7.166], [4.658, 2.691, -7.169], [9.318, 5.38, -7.15], [6.211, -0.0, -7.145], [3.106, -0.002, -7.152], [0.0, -0.001, -5.277], [10.871, 2.69, -5.277], [12.425, 5.379, -5.269], [7.767, 8.067, -5.26], [4.659, 2.691, -5.27], [6.211, 5.38, -5.271], [10.868, 8.068, -5.256], [7.764, 2.69, -5.277], [9.318, 5.383, -5.259], [7.766, 0.898, -4.687], [9.317, 3.585, -4.688], [10.874, 6.275, -4.676], [1.552, 0.898, -4.688], [3.103, 3.584, -4.684], [4.659, 6.279, -4.684], [4.658, 0.9, -4.676], [6.215, 3.586, -4.685], [7.762, 6.274, -4.676], [7.765, 0.897, -2.781], [9.318, 3.586, -2.781], [10.871, 6.276, -2.781], [1.553, 0.897, -2.781], [3.106, 3.586, -2.781], [4.659, 6.276, -2.781], [4.659, 0.897, -2.781], [6.212, 3.586, -2.781], [7.765, 6.276, -2.781], [0.0, 0.0, -2.193], [10.871, 2.69, -2.193], [12.424, 5.38, -2.193], [7.765, 8.069, -2.193], [4.659, 2.69, -2.193], [6.212, 5.38, -2.193], [10.871, 8.069, -2.193], [7.765, 2.69, -2.193], [9.318, 5.38, -2.193], [0.0, 0.0, -0.294], [10.871, 2.69, -0.294], [12.424, 5.38, -0.294], [7.765, 8.069, -0.294], [4.659, 2.69, -0.294], [6.212, 5.38, -0.294], [10.871, 8.069, -0.294], [7.765, 2.69, -0.294], [9.318, 5.38, -0.294], [7.765, 0.897, 0.294], [9.318, 3.586, 0.294], [10.871, 6.276, 0.294], [1.553, 0.897, 0.294], [3.106, 3.586, 0.294], [4.659, 6.276, 0.294], [4.659, 0.897, 0.294], [6.212, 3.586, 0.294], [7.765, 6.276, 0.294], [7.765, 0.897, 2.193], [9.318, 3.586, 2.193], [10.871, 6.276, 2.193], [1.553, 0.897, 2.193], [3.106, 3.586, 2.193], [4.659, 6.276, 2.193], [4.659, 0.897, 2.193], [6.212, 3.586, 2.193], [7.765, 6.276, 2.193], [0.0, 0.0, 2.781], [10.871, 2.69, 2.781], [12.424, 5.38, 2.781], [7.765, 8.069, 2.781], [4.659, 2.69, 2.781], [6.212, 5.38, 2.781], [10.871, 8.069, 2.781], [7.765, 2.69, 2.781], [9.318, 5.38, 2.781], [-0.015, 0.01, 4.683], [10.868, 2.686, 4.678], [12.428, 5.386, 4.68], [7.765, 8.076, 4.685], [4.662, 2.69, 4.68], [6.208, 5.374, 4.681], [10.886, 8.075, 4.683], [7.769, 2.676, 4.683], [9.32, 5.375, 4.685], [7.765, 0.901, 5.344], [9.316, 3.571, 5.273], [10.877, 6.285, 5.26], [1.535, 0.896, 5.271], [3.103, 3.588, 5.263], [4.659, 6.293, 5.266], [4.677, 0.897, 5.259], [6.224, 3.571, 5.268], [7.761, 6.276, 5.23], [7.759, 6.269, 7.106], [4.681, 0.902, 7.156], [10.892, 6.296, 7.157], [3.113, 3.586, 7.166], [4.645, 6.297, 7.166], [6.226, 3.567, 7.167], [1.528, 0.911, 7.173], [9.313, 3.555, 7.175], [7.771, 0.892, 7.291], [3.102, 0.008, 7.631], [9.332, 5.371, 7.631], [6.196, 5.375, 7.663], [12.427, 5.382, 7.749], [4.67, 2.688, 7.748], [1.562, 2.697, 7.787], [10.854, 8.065, 7.848], [4.682, 8.059, 7.883], [7.764, 2.7, 7.879], [7.753, 8.044, 9.471], [9.293, 5.38, 9.47], [6.22, 5.384, 9.52], [12.428, 5.38, 9.644], [4.658, 2.688, 9.643], [1.589, 2.707, 9.707], [10.802, 8.029, 9.807], [4.721, 8.033, 9.871], [7.768, 2.76, 9.864], [7.748, 6.264, 9.939], [10.833, 6.167, 10.25], [4.545, 0.914, 10.249], [4.695, 6.163, 10.332], [6.134, 3.668, 10.32], [3.155, 3.616, 10.279], [1.674, 0.91, 10.317], [9.394, 3.681, 10.316], [7.748, 0.888, 10.424], [5.026, 4.674, 11.956], [8.325, 6.591, 11.902], [10.29, 4.838, 11.975], [3.123, 1.092, 11.982], [7.625, 0.838, 12.528], [2.964, 3.502, 13.49], [7.551, 3.384, 13.524], [5.13, 7.62, 13.615], [10.13, 7.651, 13.572], [7.482, 6.17, 14.108], [9.967, 2.193, 14.209], [5.265, 2.174, 14.263], [12.286, 6.187, 14.265], [5.242, 4.846, 15.222], [2.934, 0.823, 15.281], [9.961, 4.875, 15.217], [7.61, 0.81, 15.383], [2.961, 3.497, 16.129], [5.29, 7.572, 16.183], [7.611, 3.518, 16.069], [9.907, 7.553, 16.122], [5.318, 2.234, 17.055], [7.613, 6.128, 16.953], [9.891, 2.257, 16.952], [12.285, 6.121, 16.999], [9.991, 4.914, 17.962], [7.747, 0.848, 18.059], [5.358, 4.991, 17.996], [2.96, 0.853, 18.03], [3.058, 3.508, 18.897], [5.531, 7.806, 19.499], [7.713, 3.58, 18.855], [10.009, 7.712, 18.864], [7.742, 6.363, 19.838], [5.442, 2.304, 19.822], [12.526, 6.381, 19.832], [10.109, 2.31, 19.877], [10.193, 5.077, 20.691], [7.834, 1.028, 20.952], [5.524, 5.042, 20.874], [3.212, 1.005, 20.893]]}}, {"contact_face": "(111)", "contact_strains_percent": [3.1, 3.1], "area_angstrom2": 58.5, "formula": "Al63Hf23N63Rh21", "electron_barrier_eV": 2.52, "hole_barrier_eV": 3.09, "interface_energy_J_per_m2": 1.71, "rough_electron_barrier_at_the_opposite_face_eV": 2.4, "k_mesh": [4, 4, 1], "largest_force_eV_per_angstrom": 0.102, "relaxation_settled": true, "thickest_mixed_layer_angstrom": 2.1, "contact_atoms": 44, "contact_atoms_over_3.6_angstrom_from_the_semiconductors": 27, "structure_from_the_learned_potential": {"lattice_angstrom": [[6.212, 5.38, 0.0], [-7.765, 2.69, 0.0], [-5.385, -1.862, 36.705]], "species": ["Rh", "Rh", "Rh", "Hf", "Hf", "Hf", "Rh", "Rh", "Rh", "Al", "Al", "Hf", "Hf", "Al", "Al", "Al", "Al", "Al", "N", "N", "N", "N", "N", "N", "N", "Al", "Al", "Al", "Al", "Al", "Al", "Al", "N", "N", "N", "N", "N", "N", "N", "Al", "Al", "Al", "Al", "Al", "Al", "Al", "N", "N", "N", "N", "N", "N", "N", "Al", "Al", "Al", "Al", "Al", "Al", "Al", "N", "N", "N", "N", "N", "N", "N", "Al", "Al", "Al", "Al", "Al", "Al", "Al", "N", "N", "N", "N", "N", "N", "N", "Al", "Al", "Al", "Al", "Al", "Al", "Al", "N", "N", "N", "N", "N", "N", "N", "Al", "Al", "Al", "Al", "Al", "Al", "Al", "N", "N", "N", "N", "N", "N", "N", "Al", "Al", "Al", "Al", "Al", "Al", "Al", "N", "N", "N", "N", "N", "N", "N", "Al", "Al", "Al", "Al", "Al", "Al", "Al", "N", "N", "N", "N", "N", "N", "N", "Hf", "Hf", "Hf", "Rh", "Rh", "Rh", "Hf", "Hf", "Hf", "Rh", "Rh", "Rh", "Hf", "Hf", "Hf", "Rh", "Rh", "Rh", "Hf", "Hf", "Hf", "Rh", "Rh", "Rh", "Hf", "Hf", "Hf", "Rh", "Rh", "Rh", "Hf", "Hf", "Hf"], "cartesian_positions_angstrom": [[-3.253, 1.982, -14.874], [-1.657, 6.427, -14.816], [1.654, 2.852, -14.423], [-5.549, 2.908, -13.564], [-0.809, 3.716, -13.406], [3.703, 4.406, -13.439], [-3.359, 4.537, -12.807], [-0.168, 0.974, -12.69], [1.291, 5.513, -12.626], [-2.749, 1.759, -12.555], [-1.286, 6.419, -12.418], [1.525, 2.75, -10.86], [-4.614, 2.656, -10.491], [-3.088, 5.363, -10.366], [3.08, 5.408, -10.306], [-0.058, 0.057, -10.268], [0.046, 5.355, -10.284], [-1.547, 2.623, -10.289], [3.125, 3.594, -9.746], [-1.534, 6.289, -9.739], [-0.015, 3.564, -9.71], [-6.244, 3.653, -9.697], [-1.591, 0.872, -9.594], [-3.029, 3.614, -9.609], [1.547, 6.21, -9.553], [3.097, 3.588, -7.791], [-1.554, 6.278, -7.773], [0.005, 3.571, -7.761], [-6.205, 3.612, -7.753], [-1.565, 0.887, -7.707], [-3.092, 3.593, -7.71], [1.55, 6.269, -7.672], [-3.11, 5.398, -7.198], [-7.749, 2.687, -7.197], [1.558, 2.7, -7.186], [-0.02, 5.364, -7.185], [-4.661, 2.702, -7.175], [-1.542, 2.686, -7.166], [3.103, 5.359, -7.154], [-4.66, 2.697, -5.256], [-3.108, 5.389, -5.271], [-1.547, 2.689, -5.255], [-0.01, 5.373, -5.263], [0.007, -0.002, -5.269], [1.557, 2.695, -5.268], [3.108, 5.369, -5.25], [-6.214, 3.59, -4.691], [3.106, 3.58, -4.682], [-3.103, 3.592, -4.694], [-1.555, 6.278, -4.691], [-1.549, 0.892, -4.692], [0.003, 3.585, -4.686], [1.548, 6.275, -4.697], [-6.212, 3.586, -2.781], [3.106, 3.586, -2.781], [-3.106, 3.586, -2.781], [-1.553, 6.276, -2.781], [-1.553, 0.897, -2.781], [0.0, 3.586, -2.781], [1.553, 6.276, -2.781], [-4.659, 2.69, -2.193], [-3.106, 5.38, -2.193], [-1.553, 2.69, -2.193], [0.0, 5.38, -2.193], [0.0, 0.0, -2.193], [1.553, 2.69, -2.193], [3.106, 5.38, -2.193], [-4.659, 2.69, -0.294], [-3.106, 5.38, -0.294], [-1.553, 2.69, -0.294], [0.0, 5.38, -0.294], [0.0, 0.0, -0.294], [1.553, 2.69, -0.294], [3.106, 5.38, -0.294], [-6.212, 3.586, 0.294], [3.106, 3.586, 0.294], [-3.106, 3.586, 0.294], [-1.553, 6.276, 0.294], [-1.553, 0.897, 0.294], [0.0, 3.586, 0.294], [1.553, 6.276, 0.294], [-6.212, 3.586, 2.193], [3.106, 3.586, 2.193], [-3.106, 3.586, 2.193], [-1.553, 6.276, 2.193], [-1.553, 0.897, 2.193], [0.0, 3.586, 2.193], [1.553, 6.276, 2.193], [-4.659, 2.69, 2.781], [-3.106, 5.38, 2.781], [-1.553, 2.69, 2.781], [0.0, 5.38, 2.781], [0.0, 0.0, 2.781], [1.553, 2.69, 2.781], [3.106, 5.38, 2.781], [-4.664, 2.691, 4.669], [-3.109, 5.394, 4.67], [-1.552, 2.69, 4.678], [0.004, 5.384, 4.669], [0.003, -0.005, 4.669], [1.568, 2.686, 4.67], [3.096, 5.369, 4.67], [-6.215, 3.586, 5.295], [3.106, 3.586, 5.328], [-3.12, 3.604, 5.252], [-1.551, 6.273, 5.296], [-1.561, 0.875, 5.252], [0.023, 3.589, 5.251], [1.554, 6.279, 5.295], [-3.126, 3.627, 7.117], [-1.578, 0.86, 7.118], [0.044, 3.584, 7.117], [-1.55, 6.273, 7.186], [1.554, 6.281, 7.185], [-6.216, 3.586, 7.185], [3.106, 3.586, 7.243], [-1.553, 2.69, 7.56], [-4.643, 2.704, 7.786], [0.005, 5.358, 7.786], [6.192, 5.386, 7.786], [3.089, 5.39, 7.85], [-3.087, 5.387, 7.853], [1.551, 2.67, 7.852], [-1.551, 2.69, 9.349], [-0.012, 5.264, 9.658], [-4.552, 2.738, 9.657], [-0.093, 0.067, 9.658], [3.07, 5.452, 9.768], [-3.024, 5.378, 9.772], [1.511, 2.621, 9.77], [-1.593, 1.041, 10.257], [-2.96, 3.549, 10.262], [-0.103, 3.479, 10.261], [3.104, 3.587, 10.328], [1.444, 6.329, 10.359], [-1.454, 6.345, 10.363], [-6.202, 3.465, 10.361], [0.002, 7.171, 11.732], [-1.559, 2.685, 11.936], [3.095, 3.586, 12.41], [5.036, 5.407, 13.31], [-4.061, 3.677, 13.291], [0.536, 4.343, 13.292], [0.99, 1.702, 13.916], [2.539, 6.345, 13.93], [-1.99, 5.386, 13.907], [0.015, 7.158, 14.776], [-1.554, 2.676, 14.875], [3.108, 3.601, 15.08], [0.519, 4.437, 15.816], [-4.142, 3.646, 15.815], [5.126, 5.37, 15.846], [1.065, 1.686, 16.539], [2.522, 6.345, 16.572], [-1.937, 5.365, 16.522], [-0.072, 7.181, 17.586], [2.95, 3.646, 17.685], [-1.698, 2.725, 17.614], [0.27, 4.587, 18.68], [-4.389, 3.546, 18.638], [4.78, 5.546, 18.578], [0.827, 1.85, 19.322], [2.355, 6.337, 19.532], [-2.284, 5.445, 19.281], [-0.141, 7.216, 20.506], [2.755, 3.695, 20.407], [-1.858, 2.773, 20.435], [0.221, 4.556, 21.384], [-4.363, 3.665, 21.359], [5.033, 5.434, 21.208]]}, "structure_relaxed_in_r2scan": {"lattice_angstrom": [[6.212, 5.38, 0.0], [-7.765, 2.69, 0.0], [-5.276, -1.94, 36.707]], "species": ["Rh", "Rh", "Rh", "Hf", "Hf", "Hf", "Rh", "Rh", "Rh", "Al", "Al", "Hf", "Hf", "Al", "Al", "Al", "Al", "Al", "N", "N", "N", "N", "N", "N", "N", "Al", "Al", "Al", "Al", "Al", "Al", "Al", "N", "N", "N", "N", "N", "N", "N", "Al", "Al", "Al", "Al", "Al", "Al", "Al", "N", "N", "N", "N", "N", "N", "N", "Al", "Al", "Al", "Al", "Al", "Al", "Al", "N", "N", "N", "N", "N", "N", "N", "Al", "Al", "Al", "Al", "Al", "Al", "Al", "N", "N", "N", "N", "N", "N", "N", "Al", "Al", "Al", "Al", "Al", "Al", "Al", "N", "N", "N", "N", "N", "N", "N", "Al", "Al", "Al", "Al", "Al", "Al", "Al", "N", "N", "N", "N", "N", "N", "N", "Al", "Al", "Al", "Al", "Al", "Al", "Al", "N", "N", "N", "N", "N", "N", "N", "Al", "Al", "Al", "Al", "Al", "Al", "Al", "N", "N", "N", "N", "N", "N", "N", "Hf", "Hf", "Hf", "Rh", "Rh", "Rh", "Hf", "Hf", "Hf", "Rh", "Rh", "Rh", "Hf", "Hf", "Hf", "Rh", "Rh", "Rh", "Hf", "Hf", "Hf", "Rh", "Rh", "Rh", "Hf", "Hf", "Hf", "Rh", "Rh", "Rh", "Hf", "Hf", "Hf"], "cartesian_positions_angstrom": [[-3.383, 2.065, -14.884], [-1.752, 6.527, -14.814], [1.626, 2.89, -14.397], [-5.59, 2.994, -13.55], [-0.787, 3.726, -13.359], [3.664, 4.403, -13.442], [-3.358, 4.558, -12.8], [-0.225, 0.96, -12.684], [1.257, 5.509, -12.604], [-2.758, 1.753, -12.596], [-1.263, 6.442, -12.439], [1.526, 2.747, -10.848], [-4.622, 2.652, -10.49], [-3.076, 5.353, -10.385], [3.077, 5.404, -10.334], [-0.054, 0.062, -10.3], [0.039, 5.356, -10.305], [-1.556, 2.621, -10.315], [3.137, 3.59, -9.75], [-1.535, 6.291, -9.733], [-0.027, 3.567, -9.709], [-6.242, 3.646, -9.674], [-1.595, 0.873, -9.602], [-3.04, 3.601, -9.602], [1.546, 6.208, -9.55], [3.102, 3.587, -7.815], [-1.552, 6.278, -7.797], [0.002, 3.572, -7.783], [-6.207, 3.609, -7.765], [-1.564, 0.886, -7.73], [-3.092, 3.59, -7.724], [1.551, 6.267, -7.688], [-3.108, 5.395, -7.19], [-7.751, 2.687, -7.184], [1.559, 2.703, -7.183], [-0.02, 5.364, -7.177], [-4.661, 2.7, -7.162], [-1.542, 2.684, -7.158], [3.104, 5.359, -7.149], [-4.661, 2.696, -5.261], [-3.107, 5.388, -5.28], [-1.546, 2.688, -5.262], [-0.011, 5.372, -5.272], [0.006, -0.003, -5.276], [1.556, 2.695, -5.277], [3.108, 5.368, -5.259], [-6.213, 3.591, -4.683], [3.107, 3.58, -4.675], [-3.102, 3.59, -4.686], [-1.555, 6.277, -4.683], [-1.55, 0.892, -4.683], [0.004, 3.585, -4.678], [1.549, 6.275, -4.688], [-6.212, 3.586, -2.781], [3.106, 3.586, -2.781], [-3.106, 3.586, -2.781], [-1.553, 6.276, -2.781], [-1.553, 0.897, -2.781], [0.0, 3.586, -2.781], [1.553, 6.276, -2.781], [-4.659, 2.69, -2.193], [-3.106, 5.38, -2.193], [-1.553, 2.69, -2.193], [0.0, 5.38, -2.193], [0.0, 0.0, -2.193], [1.553, 2.69, -2.193], [3.106, 5.38, -2.193], [-4.659, 2.69, -0.294], [-3.106, 5.38, -0.294], [-1.553, 2.69, -0.294], [0.0, 5.38, -0.294], [0.0, 0.0, -0.294], [1.553, 2.69, -0.294], [3.106, 5.38, -0.294], [-6.212, 3.586, 0.294], [3.106, 3.586, 0.294], [-3.106, 3.586, 0.294], [-1.553, 6.276, 0.294], [-1.553, 0.897, 0.294], [0.0, 3.586, 0.294], [1.553, 6.276, 0.294], [-6.212, 3.586, 2.193], [3.106, 3.586, 2.193], [-3.106, 3.586, 2.193], [-1.553, 6.276, 2.193], [-1.553, 0.897, 2.193], [0.0, 3.586, 2.193], [1.553, 6.276, 2.193], [-4.659, 2.69, 2.781], [-3.106, 5.38, 2.781], [-1.553, 2.69, 2.781], [0.0, 5.38, 2.781], [0.0, 0.0, 2.781], [1.553, 2.69, 2.781], [3.106, 5.38, 2.781], [-4.664, 2.693, 4.68], [-3.11, 5.394, 4.679], [-1.554, 2.691, 4.694], [0.004, 5.384, 4.68], [0.0, -0.005, 4.68], [1.567, 2.686, 4.679], [3.095, 5.37, 4.679], [-6.217, 3.587, 5.283], [3.106, 3.587, 5.311], [-3.12, 3.606, 5.244], [-1.551, 6.273, 5.283], [-1.563, 0.876, 5.244], [0.023, 3.59, 5.244], [1.554, 6.281, 5.283], [-3.127, 3.63, 7.13], [-1.58, 0.861, 7.13], [0.045, 3.584, 7.13], [-1.552, 6.275, 7.192], [1.553, 6.28, 7.191], [-6.216, 3.587, 7.191], [3.106, 3.588, 7.242], [-1.554, 2.692, 7.538], [-4.646, 2.703, 7.759], [0.002, 5.362, 7.759], [6.194, 5.387, 7.758], [3.086, 5.387, 7.827], [-3.093, 5.394, 7.83], [1.556, 2.672, 7.827], [-1.555, 2.694, 9.34], [-0.015, 5.272, 9.656], [-4.56, 2.733, 9.656], [-0.088, 0.068, 9.655], [3.068, 5.455, 9.778], [-3.028, 5.377, 9.785], [1.509, 2.623, 9.779], [-1.592, 1.045, 10.2], [-2.963, 3.547, 10.206], [-0.107, 3.481, 10.204], [3.104, 3.591, 10.336], [1.444, 6.322, 10.325], [-1.462, 6.349, 10.324], [-6.199, 3.473, 10.325], [-0.004, 7.172, 11.743], [-1.545, 2.674, 11.938], [3.095, 3.613, 12.42], [5.055, 5.37, 13.336], [-4.1, 3.698, 13.277], [0.554, 4.397, 13.285], [0.962, 1.684, 13.928], [2.537, 6.378, 13.985], [-1.979, 5.394, 13.934], [-0.003, 7.183, 14.781], [-1.567, 2.65, 14.892], [3.094, 3.65, 15.079], [0.508, 4.42, 15.804], [-4.146, 3.666, 15.808], [5.12, 5.364, 15.898], [1.106, 1.654, 16.594], [2.377, 6.388, 16.652], [-1.898, 5.325, 16.575], [-0.071, 7.169, 17.588], [2.928, 3.615, 17.699], [-1.713, 2.709, 17.629], [0.337, 4.539, 18.636], [-4.297, 3.533, 18.601], [4.665, 5.557, 18.596], [0.827, 1.811, 19.331], [2.363, 6.304, 19.582], [-2.276, 5.456, 19.275], [-0.047, 7.183, 20.504], [2.735, 3.652, 20.378], [-1.808, 2.787, 20.412], [0.22, 4.542, 21.382], [-4.337, 3.65, 21.364], [5.108, 5.403, 21.191]]}}], "notes_on_the_results": {"notes": ["the relaxation of cell 2 stopped before it had settled, so those values aren't a fully relaxed interface's", "in 1 of its 3 cells the two crystals have mixed, so the interface isn't abrupt: the barrier there is that of the mixed layer found, and not of the contact's own crystal and face, and the interface energy includes the heat of that reaction, as far as this thin cell and short search let it go", "the search could add or remove atoms at the chemical potentials given, as if from a reservoir, and the interface energy includes what that gained; had the two crystals been their only source, with pure elements left over, the same cells would give 1.92 J/m², or less if those elements reacted in turn"]}, "run_times": ["structure search with the learned potential PET-MAD, 3 runs (170 to 221 atoms): 741 to 780 s each on 16 vCPUs (AMD EPYC).", "r²SCAN relaxation in our DFT code, 3 runs (170 to 221 atoms): 250 to 1,478 s each on 16 vCPUs (Intel Xeon).", "r²SCAN single point in our DFT code (174 atoms): 2,115 s on 16 vCPUs (Intel Xeon).", "r²SCAN single point in our DFT code, 2 runs (170 to 221 atoms): 193 to 463 s each on 16 vCPUs (Intel Xeon)."]}